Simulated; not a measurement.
{"material": "amorphous Zr₂Al₂O₇", "defect": "interstitial Cl", "method": "These results are calculated by density functional theory, in the hybrid HSE06 unless a key names another functional. The film is modelled by 6 periodic cells, with no surface, which were chosen from 8 for a low energy and a wide gap. First the learned potential PET-MAD-S 1.6 quenched them from the melt at about 60 K/ps, with springs to keep hot anions from pairing. r²SCAN then aged each by keeping whichever of over 100 local disturbances lowered it, and r²SCAN+rVV10 relaxed it to zero stress. Plain r²SCAN then relaxed its atoms once more. Each site is a random hollow of a cell. The film only relaxes about the defect, and isn't melted or annealed with it, so an impurity that was there during growth may be bonded otherwise. The search can move the defect by a bond or more, and to another place at each charge. Our plane-wave PAW DFT code relaxed each charge at fixed volume and spin, first in r²SCAN (500 eV) from distorted starts and from the neighbouring charges' structures, and then in HSE06 (450 eV) from the best of those, at Γ. Spin–orbit coupling and zero-point motion are left out. Charged cells have Kumagai and Oba's correction, and vertical levels that of Gake et al., both in our own code, with the film's dielectric constants from perturbation theory in r²SCAN, at Γ in one to three of its cells. A carrier that is trapped away from the defect gets a point charge of its own, even in a neutral cell. Where such a neutral has one pair and no spin, the defect's point charge is shifted by the dipole of the ions' moves. With a distant carrier the correction is rough, and can be off by more than the error stated below.", "known_error": "In our tests, mostly on vacancies, H and main-group guests in oxides and nitrides, a site's thermodynamic level in HSE06 moved by 0.05 eV in VASP at the same structures (root mean square), by 0.2 in a cell four times as large, and by 0.2 with 60% more starts, which moved a mean of six sites by 0.1. Most hardly moved, and a few by 1 eV or more. Those starts moved HSE06's vertical levels by 0.4 eV, and formation energies in both HSE06 and r²SCAN by 0.2, apart from two sites in Si₃N₄. Where we compared them, HSE06's gaps of such cells lay from about 1.5 eV under measured ones (SiO₂ and AlN) to about 1 over (Nb₂O₅), so whether a level near an edge is in a real film's gap isn't settled.", "check_against_measurements": "In HSE06, eleven vertical levels in amorphous oxides were 0.9 eV from measured absorption, photoemission and detrapping energies (root mean square), which misses our bar of 0.6, though an absorption also has the attraction that these leave out. The error in a change was 1.2 eV, against 2.1 for predicting none. HSE06's thermodynamic levels in two silicate glasses failed against redox potentials in melts: under 80% of pairs were in order, and changes were worse than predicting none. A melt compensates each charge and these cells don't, and the errors follow the defect's charge, by about 1 eV for each unit.", "definitions": "A level is the Fermi level at which two relaxed charges are equal in energy, whatever barrier lies between them. A vertical level keeps the atoms of its first charge, and has no attraction between electron and hole. Each method's edges are its own highest filled and lowest empty levels of the same cell with nothing added. They can be tail states, and they and the film's own traps can lie on the miscoordinated atoms that a fast quench leaves. U is the level at which a charge gains an electron less that at which it loses one. It is given only at sites where every carrier is on or beside the defect, so its mean needn't be the difference of the mean levels. A carrier counts as spread if under about half of it lies in a sphere of 15 atoms' volume. So small a cell can't hold a shallow, hydrogen-like state. A state with no unpaired electron is spin-restricted. Some vertical levels' final states were also tried with two unpaired electrons, of parallel or opposed spins, and the lowest that is on or beside the defect counts. Each method has its own state of each charge, which is the lowest that it found before any correction, except that one with a spread carrier has to be 0.7 eV lower to count, and one with a carrier trapped elsewhere 0.5 eV. Charges that weren't tried can be lower, as the film itself can trap further carriers. A bond is any contact within 0.45 Å of the covalent radii's sum that no third atom bridges at over 80°. But two cations, or two anions, that have two N or O neighbours in common count as bonded only if they share a filled orbital near the gap. Formation energies have the Fermi level at the method's own valence edge, and exchange atoms with Cl₂ molecules. They leave out what the glass itself gained, where undoing the defect shows a gain.", "charges_tried": ["+1", "0", "−1"], "sites": 6, "levels": [{"charges": "+1/0", "above_valence_edge_in_hse06_ev": {"mean": 2.06, "standard_deviation": 0.38, "sites": 6}, "below_conduction_edge_in_hse06_ev": {"mean": 3.21, "standard_deviation": 0.23, "sites": 6}, "above_valence_edge_by_site_in_hse06_ev": [2.34, 2.2, 1.87, 2.25, 1.37, 2.33], "above_valence_edge_in_r2scan_ev": {"mean": 0.96, "standard_deviation": 0.36, "sites": 6}, "notes_on_hse06": ["At 1 of the 6 sites the spin changes on the atoms beside the Cl, and hardly on the Cl itself."]}, {"charges": "0/−1", "above_valence_edge_in_hse06_ev": {"mean": 1.14, "standard_deviation": 0.24, "sites": 6}, "below_conduction_edge_in_hse06_ev": {"mean": 4.13, "standard_deviation": 0.4, "sites": 6}, "above_valence_edge_by_site_in_hse06_ev": [0.77, 1.14, 0.94, 1.31, 1.37, 1.33], "above_valence_edge_in_r2scan_ev": {"mean": 0.5, "standard_deviation": 0.13, "sites": 6}, "notes_on_hse06": ["At 1 of the 6 sites the spin changes on the atoms beside the Cl, and hardly on the Cl itself."]}, {"charges": "+1/−1", "above_valence_edge_in_hse06_ev": {"mean": 1.6, "standard_deviation": 0.19, "sites": 6}, "below_conduction_edge_in_hse06_ev": {"mean": 3.67, "standard_deviation": 0.2, "sites": 6}, "above_valence_edge_by_site_in_hse06_ev": [1.56, 1.67, 1.4, 1.78, 1.37, 1.83], "above_valence_edge_in_r2scan_ev": {"mean": 0.73, "standard_deviation": 0.16, "sites": 6}}], "vertical_levels": [{"from_charge": "+1", "to_charge": "0", "above_valence_edge_in_hse06_ev": {"mean": 4.74, "standard_deviation": 0.16, "sites": 2}, "below_conduction_edge_in_hse06_ev": {"mean": 0.28, "standard_deviation": 0.1, "sites": 2}, "above_valence_edge_by_site_in_hse06_ev": [null, null, 4.85, null, 4.63, null], "notes_on_hse06": ["At 4 of the 6 sites there is no value, as a carrier lay away from the defect, the orbital nearest the gap wasn't the defect's, the changed state wasn't found on it, or a calculation failed. Any mean leaves such sites out."]}, {"from_charge": "0", "to_charge": "+1", "above_valence_edge_in_hse06_ev": {"mean": -0.23, "standard_deviation": 0.02, "sites": 2}, "below_conduction_edge_in_hse06_ev": {"mean": 5.72, "standard_deviation": 0.1, "sites": 2}, "above_valence_edge_by_site_in_hse06_ev": [-0.25, null, null, null, null, -0.22], "notes_on_hse06": ["At 2 of the 6 sites it lies within the valence band.", "At 4 of the 6 sites there is no value, as a carrier lay away from the defect, the orbital nearest the gap wasn't the defect's, the changed state wasn't found on it, or a calculation failed. Any mean leaves such sites out."]}, {"from_charge": "0", "to_charge": "−1", "above_valence_edge_in_hse06_ev": {"mean": 3.11, "standard_deviation": 0.18, "sites": 6}, "below_conduction_edge_in_hse06_ev": {"mean": 2.16, "standard_deviation": 0.2, "sites": 6}, "above_valence_edge_by_site_in_hse06_ev": [3.22, 3.04, 2.84, 3.05, 3.14, 3.37]}], "u_by_charge_in_hse06_ev": {"0": {"mean": -0.92, "standard_deviation": 0.51, "sites": 6}}, "states_in_hse06": [{"charge": "+1", "sites_by_where_its_carriers_lie": {"on or beside the defect": 6}, "sites_where_it_is_the_lowest_of_the_charges_tried_somewhere_in_the_gap": 6, "sites_by_unpaired_electrons": {"0": 6}, "sites_with_a_new_bond_between_anions": {"Cl–O": 6}, "bonds_of_the_added_Cl": {"O": {"mean_number": 1.0, "mean_length_angstrom": 1.66}, "Al": {"mean_number": 0.5, "mean_length_angstrom": 2.48}, "Zr": {"mean_number": 0.5, "mean_length_angstrom": 2.71}}, "formation_energy_in_hse06_ev": {"mean": 0.17, "standard_deviation": 0.75, "sites": 6}, "formation_energy_in_r2scan_ev": {"mean": 0.83, "standard_deviation": 0.82, "sites": 6}}, {"charge": "0", "sites_by_where_its_carriers_lie": {"on or beside the defect": 6}, "sites_where_it_is_the_lowest_of_the_charges_tried_somewhere_in_the_gap": 0, "sites_by_unpaired_electrons": {"1": 6}, "sites_by_element_with_most_spin": {"O": 6}, "spin_on_the_added_Cl_where_the_state_has_unpaired_electrons": {"mean": 0.28, "standard_deviation": 0.11, "sites": 6}, "bonds_of_the_added_Cl": {"Zr": {"mean_number": 1.2, "mean_length_angstrom": 2.63}, "Al": {"mean_number": 0.8, "mean_length_angstrom": 2.4}, "O": {"mean_number": 0.2, "mean_length_angstrom": 2.1}}, "formation_energy_in_hse06_ev": {"mean": 2.23, "standard_deviation": 1.01, "sites": 6}, "formation_energy_in_r2scan_ev": {"mean": 1.79, "standard_deviation": 0.94, "sites": 6}}, {"charge": "−1", "sites_where_it_is_the_lowest_of_the_charges_tried_somewhere_in_the_gap": 6, "sites_by_unpaired_electrons": {"0": 6}, "bonds_of_the_added_Cl": {"Zr": {"mean_number": 1.8, "mean_length_angstrom": 2.69}, "Al": {"mean_number": 0.7, "mean_length_angstrom": 2.26}}, "formation_energy_in_hse06_ev": {"mean": 3.38, "standard_deviation": 0.85, "sites": 6}, "formation_energy_in_r2scan_ev": {"mean": 2.29, "standard_deviation": 0.89, "sites": 6}}], "film": {"cells": 6, "atoms_in_a_cell": {"Al": 20, "O": 70, "Zr": 20}, "atoms_of_all_its_cells_by_number_of_bonds_in_r2scan": {"Al": {"4": 47, "5": 56, "6": 17}, "O": {"2": 7, "3": 295, "4": 111, "5": 7}, "Zr": {"5": 6, "6": 38, "7": 58, "8": 18}}, "density_in_r2scan_rvv10_g_per_cm3": 4.6, "static_dielectric_constant_in_r2scan": 15.85, "electronic_dielectric_constant_in_r2scan": 3.96, "gap_in_hse06_ev": 5.27, "gap_in_r2scan_ev": 4.08, "cells_found_to_trap_one_hole_stably_with_nothing_added_in_hse06": "6 of 6", "level_of_that_hole_above_valence_edge_in_hse06_ev": {"mean": 0.92, "standard_deviation": 0.11, "sites": 6}, "cells_found_to_trap_one_electron_stably_with_nothing_added_in_hse06": "6 of 6", "level_of_that_electron_above_valence_edge_in_hse06_ev": {"mean": 4.69, "standard_deviation": 0.18, "sites": 6}}, "run_times": ["a batch of r²SCAN relaxations in our DFT code, 118 runs (110 to 111 atoms): 10 to 652 s each on 16 vCPUs (AMD EPYC, Intel Xeon).", "a batch of HSE06 relaxations in our DFT code, 35 runs (2 to 111 atoms): 10 to 514 s each on 16 vCPUs (AMD EPYC).", "a batch of HSE06 single points in our DFT code, 6 runs (111 atoms): 33 to 223 s each on 16 vCPUs (AMD EPYC).", "a further HSE06 single point in our DFT code, 2 runs (111 atoms): 125 to 152 s each on 8 vCPUs (Intel Xeon)."]}